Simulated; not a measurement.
{"formula": "NbSi", "space_group": "Cmcm", "property": "plasma frequency and Fermi velocity", "method": {"name": "r²SCAN", "program": "The DFT code and BoltzTraP2 26.3.1", "known_error": "In our tests on 28 metals, its plasma frequencies missed the measured ones by 13% in the median and were mostly too high, most of all in the magnets Fe and FeSn, at 1.7 and 2.6 times the measured."}, "notes": ["BoltzTraP2 interpolated the bands from 528 irreducible k-points. The sums over the Fermi surface are at 300 K, without spin–orbit coupling. The plasma frequency is Drude's, unscreened. All electrons are taken to have one mean free path λ, which isn't calculated. Correlations that make electrons heavier are left out."], "structure": {"cell": {"a": 3.511, "b": 9.408, "c": 3.716}, "sites": [["Nb", "4c", 0, 0.1418, 0.25], ["Si", "4c", 0, 0.4205, 0.25]], "relaxed_in": "r²SCAN", "starting_structure": "a calculated one from the Alexandria database"}, "values": {"plasma_frequency_eV": 5.49, "rms_fermi_velocity_1e5_m_per_s": 5.85, "resistivity_times_mean_free_path_1e-16_ohm_m2": 10.1, "lowest_plasma_frequency_eV": 4.69, "highest_plasma_frequency_eV": 6.71, "resistivity_times_mean_free_path_along_best_axis_1e-16_ohm_m2": 6.45, "resistivity_times_mean_free_path_along_worst_axis_1e-16_ohm_m2": 14.1}, "ground_state": {"method": "r²SCAN", "program": "dft", "energy_above_hull_meV_per_atom": 41, "magnetic_order": "none"}, "notes_on_the_results": {"notes": ["The plasma frequency is 6.71 eV along c, 4.84 along b and 4.69 along a, with a root mean square of 5.49.", "The resistivity times λ is 6.45 × 10⁻¹⁶ Ω m² along c, 14.0 along a and 14.1 along b, with a harmonic mean of 10.1."]}, "run_times": {"this_property": ["r²SCAN single point with band energies, 3 runs (4 atoms, 756 k-points): from 8 s (bands at 216 k-points) to 10 s (bands at 320 k-points) on 4 vCPUs (AMD EPYC), summing to 27 s.", "BoltzTraP2, band interpolation and Boltzmann transport, 2 runs (4 atoms, 3 bands): 8 s (216 irreducible k-points) and 8 s (528 irreducible k-points) on 4 vCPUs (Intel Xeon).", "Together these used 2.9 vCPU-minutes."]}}